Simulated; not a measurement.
{"formula": "CaIrIn3Ga", "space_group": "Pmma", "property": "plasma frequency and Fermi velocity", "method": {"name": "r²SCAN", "program": "The DFT code and BoltzTraP2 26.3.1", "known_error": "In our tests on 28 metals, its plasma frequencies missed the measured ones by 13% in the median and were mostly too high, most of all in the magnets Fe and FeSn, at 1.7 and 2.6 times the measured."}, "notes": ["BoltzTraP2 interpolated the bands from 924 irreducible k-points. The sums over the Fermi surface are at 300 K, without spin–orbit coupling. The plasma frequency is Drude's, unscreened. All electrons are taken to have one mean free path λ, which isn't calculated. Correlations that make electrons heavier are left out."], "values": {"plasma_frequency_eV": 3.42, "rms_fermi_velocity_1e5_m_per_s": 7.17, "resistivity_times_mean_free_path_1e-16_ohm_m2": 31.2, "lowest_plasma_frequency_eV": 2.64, "highest_plasma_frequency_eV": 4.43, "resistivity_times_mean_free_path_along_best_axis_1e-16_ohm_m2": 19.5, "resistivity_times_mean_free_path_along_worst_axis_1e-16_ohm_m2": 49.1}, "structure": {"cell": {"a": 8.758, "b": 4.131, "c": 7.343}, "sites": [["Ca", "2e", 0.25, 0, 0.3814], ["Ir", "2e", 0.25, 0, 0.8135], ["In", "2a", 0, 0, 0], ["In", "4j", 0.0649, 0.5, 0.6833], ["Ga", "2f", 0.25, 0.5, 0.0477]], "relaxed_in": "r²SCAN", "starting_structure": "a calculated one from the Open Quantum Materials Database"}, "ground_state": {"method": "r²SCAN", "program": "dft", "energy_above_hull_meV_per_atom": 49, "magnetic_order": "none"}, "notes_on_the_results": {"notes": ["The plasma frequency is 4.43 eV along b, 2.93 along c and 2.64 along a, with a root mean square of 3.42. On their own k-mesh, these sums have 0.19 states per eV and atom at the Fermi level.", "The resistivity times λ is 19.5 × 10⁻¹⁶ Ω m² along b, 40.9 along c and 49.1 along a, with a harmonic mean of 31.2."]}, "run_times": {"this_property": ["r²SCAN single point with band energies, 7 runs (12 atoms, 168 k-points): from 10 s (bands at 60 k-points) to 44 s (bands at 924 k-points) on 16 vCPUs (AMD EPYC), summing to 2.7 min.", "BoltzTraP2, band interpolation and Boltzmann transport, 4 runs (12 atoms, 5 bands): from 4 s (340 irreducible k-points) to 9 s (924 irreducible k-points) on 4 vCPUs (AMD EPYC), summing to 23 s.", "Together these used 45 vCPU-minutes."]}}